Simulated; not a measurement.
{"formula": "BaPt4In6", "space_group": "P-6m2", "property": "Bader charges", "method": {"name": "r²SCAN, with Bader's analysis of the density", "program": "our DFT code", "known_error": "In our tests on over 100 crystals, our DFT code's and VASP's mean charges of an element differed by 0.01 e in the median, and by about 0.3 e at most, in perchlorates, where our DFT code's match a calculation with all the electrons."}, "notes": ["Sites are numbered by element in the order of the structure's list, and are given only where an element's atoms differ by 0.05 e or more.", "A Bader charge is not an oxidation state: in a salt it's usually smaller, and in an alloy it also counts how the atoms share the space.", "Our own script averages the atoms' charges, and gives any maximum of the density on a bond between two like atoms of a non-metal or metalloid to those atoms.", "Electrons between the atoms, as in an electride, count as an atom's unless the density has a maximum there.", "The values leave out spin–orbit coupling."], "values": {"mean_charges_e": {"Ba": 1.29, "Pt": -1.18, "In": 0.57}, "charges_of_unlike_sites_e": {"Pt1": -1.45, "Pt2": -1.09, "In1": 0.66, "In2": 0.49}, "mean_basin_volumes_Å3": {"Ba": 25.8, "Pt": 24.4, "In": 18.9}}, "structure": {"cell": {"a": 7.855, "c": 4.429}, "sites": [["Ba", "1a", 0, 0, 0], ["Pt", "1c", "1/3", "2/3", 0], ["Pt", "3k", 0.7899, 0.2101, 0.5], ["In", "3j", 0.534, 0.466, 0], ["In", "3k", 0.197, 0.803, 0.5]], "relaxed_in": "r²SCAN", "starting_structure": "a calculated one from the Alexandria database"}, "ground_state": {"method": "r²SCAN", "program": "our DFT code", "energy_above_hull_meV_per_atom": 0, "magnetic_order": "none"}, "run_times": {"this_property": ["Our DFT code, r²SCAN single point with Bader charges (11 atoms, 539 k-points): 51 s on 4 vCPUs (AMD EPYC)."]}}